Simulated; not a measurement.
{"series": "Permittivity and gap: rutile TiO₂ with n times 2 In for Ti and 1 O vacancy, in the lowest arrangement found, stress-free", "what_changes": "the share", "about": "These values are gathered from the members' own records, and the series may have further members that aren't given here. A pair of members is compared in the methods that have both. The methods disagree on it if two put it in opposite orders, each by more than any stated margin, and it's otherwise too close to tell if one is within that margin. Signs are counted likewise. A percentage is null where the mean size is within the margin. Agreement between methods doesn't show that they're right.", "quantities": [{"quantity": "1000 over the mean static permittivity", "methods_and_checks": [{"for": ["n = 0"], "about": "DFT in VASP at 0 K, in small ordered cells, from structures that the learned potential PET-MAD proposed. Each functional has its own relaxations. A ferroelectric cell's permittivity is that of one frozen domain. So a dopant or strain that makes it more polar can lower it here, and yet raise it at room temperature, by bringing the Curie point nearer. No such permittivity has a check against measurements. Of the checks against measurements that bear on such cells, r²SCAN+rVV10 passed 1 and missed 2, as the members' records say. Undoped rutile TiO₂ is much too soft here. Its permittivity in r²SCAN+rVV10 is about 270 along a and 440 along c, against a measured 90 and 167 at room temperature, and 115 and 251 at 4 K (Samara and Peercy). So it probably turns polar too readily with strain or dopants. In PBEsol even the stress-free crystal distorts, by its vibration at (½, ½, ¼), which the real one doesn't."}, {"for": ["n = 1 in 24 formula units, Ti₂₂In₂O₄₇", "n = 1 in 16 formula units, Ti₁₄In₂O₃₁", "n = 1 in 12 formula units, Ti₁₀In₂O₂₃", "n = 1 in 8 formula units, Ti₆In₂O₁₅", "n = 2 in 8 formula units, Ti₄In₄O₁₄"], "about": "DFT in VASP at 0 K, in small ordered cells, from structures that the learned potential PET-MAD proposed. Each functional has its own relaxations. A ferroelectric cell's permittivity is that of one frozen domain. So a dopant or strain that makes it more polar can lower it here, and yet raise it at room temperature, by bringing the Curie point nearer. No such permittivity has a check against measurements. Of the checks against measurements that bear on such cells, r²SCAN+rVV10 passed 1 and missed 3, as the members' records say. It missed the check of changes with doping and alloying. A doped cell is one arrangement in one shape of cell, either of which can decide the sign of a change. Undoped rutile TiO₂ is much too soft here. Its permittivity in r²SCAN+rVV10 is about 270 along a and 440 along c, against a measured 90 and 167 at room temperature, and 115 and 251 at 4 K (Samara and Peercy). So it probably turns polar too readily with strain or dopants. In PBEsol even the stress-free crystal distorts, by its vibration at (½, ½, ¼), which the real one doesn't."}], "members": [{"member": "n = 0", "note": "Its own record lists a doubt.", "r²SCAN+rVV10": 3.1, "PBEsol": 2.1, "LDA": 4.1}, {"member": "n = 1 in 24 formula units, Ti₂₂In₂O₄₇", "note": "As the cell repeats, its added In atoms form endless rows of sites under 4.7 Å apart. By formal charges, its ions' shifts give a polarisation in µC/cm² of 1.5 in r²SCAN+rVV10, 3 in PBEsol and 1.6 in the LDA. Its own record lists a doubt.", "r²SCAN+rVV10": 5.0, "PBEsol": 3.1, "LDA": 5.2}, {"member": "n = 1 in 16 formula units, Ti₁₄In₂O₃₁", "note": "As the cell repeats, its added In atoms form endless rows of sites under 4.7 Å apart. By formal charges, its ions' shifts give a polarisation in µC/cm² of 9.4 in r²SCAN+rVV10, 11 in PBEsol and 8.2 in the LDA. Its own record lists a doubt.", "r²SCAN+rVV10": 11.3, "PBEsol": 10.7, "LDA": 11.0}, {"member": "n = 1 in 12 formula units, Ti₁₀In₂O₂₃", "note": "As the cell repeats, its added In atoms form endless sheets of sites under 4.7 Å apart. By formal charges, its ions' shifts give a polarisation in µC/cm² of 8.1 in r²SCAN+rVV10, 8.8 in PBEsol and 7.8 in the LDA. Its own record lists a doubt.", "r²SCAN+rVV10": 17.5, "PBEsol": 17.4, "LDA": 15.0}, {"member": "n = 1 in 8 formula units, Ti₆In₂O₁₅", "note": "As the cell repeats, its added In atoms form endless sheets of sites under 4.7 Å apart. By formal charges, its ions' shifts give a polarisation in µC/cm² of 10.2 in r²SCAN+rVV10, 10.8 in PBEsol and 9.4 in the LDA.", "r²SCAN+rVV10": 29.4, "PBEsol": 28.1, "LDA": 29.9}, {"member": "n = 2 in 8 formula units, Ti₄In₄O₁₄", "note": "As the cell repeats, its added In atoms form an endless network of sites under 4.7 Å apart. Its own record lists a doubt.", "r²SCAN+rVV10": 53.9, "PBEsol": 51.2, "LDA": 54.9}], "agreement": {"margin": 0.6, "all methods": {"on_each_member's_sign": {"agree": 6, "disagree": 0}, "on_each_pair's_order": {"agree": 15, "disagree": 0}}, "PBEsol against r²SCAN+rVV10": {"on_each_member's_sign": {"agree": 6, "disagree": 0}, "on_each_pair's_order": {"agree": 15, "disagree": 0}, "mean_difference": -1.27, "mean_absolute_difference_as_percent_of_the_mean_size": 6.3, "mean_absolute_difference_in_changes_between_members_as_percent_of_their_mean_size": 5.2}, "LDA against r²SCAN+rVV10": {"on_each_member's_sign": {"agree": 6, "disagree": 0}, "on_each_pair's_order": {"agree": 15, "disagree": 0}, "mean_difference": -0.0167, "mean_absolute_difference_as_percent_of_the_mean_size": 4.6, "mean_absolute_difference_in_changes_between_members_as_percent_of_their_mean_size": 6.5}}}, {"quantity": "the permittivity between fields of ±1 MV/cm along the most polarisable axis", "methods_and_checks": [{"for": ["n = 0"], "about": "DFT in VASP at 0 K, in small ordered cells, from structures that the learned potential PET-MAD proposed. Each functional has its own relaxations. Of the checks against measurements that bear on such cells, r²SCAN+rVV10 passed none and missed 1, as the members' records say."}, {"for": ["n = 1 in 24 formula units, Ti₂₂In₂O₄₇", "n = 1 in 16 formula units, Ti₁₄In₂O₃₁", "n = 1 in 12 formula units, Ti₁₀In₂O₂₃", "n = 1 in 8 formula units, Ti₆In₂O₁₅", "n = 2 in 8 formula units, Ti₄In₄O₁₄"], "about": "DFT in VASP at 0 K, in small ordered cells, from structures that the learned potential PET-MAD proposed. Each functional has its own relaxations. Of the checks against measurements that bear on such cells, r²SCAN+rVV10 passed none and missed 1, as the members' records say. A doped cell is one arrangement in one shape of cell, either of which can decide the sign of a change."}], "members": [{"member": "n = 0", "note": "Its own record lists a doubt.", "r²SCAN+rVV10": 304.0, "PBEsol": 415.0, "LDA": 272.0}, {"member": "n = 1 in 24 formula units, Ti₂₂In₂O₄₇", "note": "As the cell repeats, its added In atoms form endless rows of sites under 4.7 Å apart. Its own record lists a doubt.", "r²SCAN+rVV10": 219.0, "PBEsol": 251.0, "LDA": 211.0}, {"member": "n = 1 in 16 formula units, Ti₁₄In₂O₃₁", "note": "As the cell repeats, its added In atoms form endless rows of sites under 4.7 Å apart. Its own record lists a doubt.", "r²SCAN+rVV10": 142.0, "PBEsol": 154.0, "LDA": 154.0}, {"member": "n = 1 in 12 formula units, Ti₁₀In₂O₂₃", "note": "As the cell repeats, its added In atoms form endless sheets of sites under 4.7 Å apart. The field switches it in every functional. Its own record lists a doubt.", "r²SCAN+rVV10": 132.0, "PBEsol": 140.0, "LDA": 123.0}, {"member": "n = 1 in 8 formula units, Ti₆In₂O₁₅", "note": "As the cell repeats, its added In atoms form endless sheets of sites under 4.7 Å apart.", "r²SCAN+rVV10": 34.5, "PBEsol": 36.5, "LDA": 34.2}, {"member": "n = 2 in 8 formula units, Ti₄In₄O₁₄", "note": "As the cell repeats, its added In atoms form an endless network of sites under 4.7 Å apart. Its own record lists a doubt.", "r²SCAN+rVV10": 25.6, "PBEsol": 27.0, "LDA": 24.2}], "agreement": {"margin": 8.2, "all methods": {"on_each_member's_sign": {"agree": 6, "disagree": 0}, "on_each_pair's_order": {"agree": 15, "disagree": 0}}, "PBEsol against r²SCAN+rVV10": {"on_each_member's_sign": {"agree": 6, "disagree": 0}, "on_each_pair's_order": {"agree": 15, "disagree": 0}, "mean_difference": 27.7, "mean_absolute_difference_as_percent_of_the_mean_size": 19.4, "mean_absolute_difference_in_changes_between_members_as_percent_of_their_mean_size": 32.8}, "LDA against r²SCAN+rVV10": {"on_each_member's_sign": {"agree": 6, "disagree": 0}, "on_each_pair's_order": {"agree": 15, "disagree": 0}, "mean_difference": -6.45, "mean_absolute_difference_as_percent_of_the_mean_size": 7.3, "mean_absolute_difference_in_changes_between_members_as_percent_of_their_mean_size": 12.9}}}, {"quantity": "the gap, in eV", "methods_and_checks": [{"for": ["n = 0"], "about": "DFT in VASP at 0 K, in small ordered cells, from structures that the learned potential PET-MAD proposed. Each functional has its own relaxations, but for the hybrids and any G₀W₀, which are on the r²SCAN+rVV10 structures. Of the checks against measurements that bear on such cells, HSE06 passed 1 and missed none, as the members' records say."}, {"for": ["n = 1 in 24 formula units, Ti₂₂In₂O₄₇", "n = 1 in 16 formula units, Ti₁₄In₂O₃₁", "n = 1 in 12 formula units, Ti₁₀In₂O₂₃", "n = 1 in 8 formula units, Ti₆In₂O₁₅", "n = 2 in 8 formula units, Ti₄In₄O₁₄"], "about": "DFT in VASP at 0 K, in small ordered cells, from structures that the learned potential PET-MAD proposed. Each functional has its own relaxations, but for the hybrids and any G₀W₀, which are on the r²SCAN+rVV10 structures. Of the checks against measurements that bear on such cells, HSE06 passed 1 and missed none, as the members' records say. A doped cell is one arrangement in one shape of cell, either of which can decide the sign of a change."}], "members": [{"member": "n = 0", "note": "Its own record lists a doubt.", "r²SCAN+rVV10": 2.21, "PBEsol": 1.87, "LDA": 1.84, "HSE06": 3.4, "dielectric-dependent hybrid": 3.0, "G₀W₀": 3.56}, {"member": "n = 1 in 24 formula units, Ti₂₂In₂O₄₇", "note": "As the cell repeats, its added In atoms form endless rows of sites under 4.7 Å apart. Its own record lists a doubt.", "r²SCAN+rVV10": 2.45, "PBEsol": 2.1, "LDA": 2.05, "HSE06": 3.66, "dielectric-dependent hybrid": 3.38}, {"member": "n = 1 in 16 formula units, Ti₁₄In₂O₃₁", "note": "As the cell repeats, its added In atoms form endless rows of sites under 4.7 Å apart. Its own record lists a doubt.", "r²SCAN+rVV10": 2.47, "PBEsol": 2.11, "LDA": 2.07, "HSE06": 3.69, "dielectric-dependent hybrid": 3.48}, {"member": "n = 1 in 12 formula units, Ti₁₀In₂O₂₃", "note": "As the cell repeats, its added In atoms form endless sheets of sites under 4.7 Å apart. Its own record lists a doubt.", "r²SCAN+rVV10": 2.31, "PBEsol": 1.92, "LDA": 1.88, "HSE06": 3.55, "dielectric-dependent hybrid": 3.41}, {"member": "n = 1 in 8 formula units, Ti₆In₂O₁₅", "note": "As the cell repeats, its added In atoms form endless sheets of sites under 4.7 Å apart.", "r²SCAN+rVV10": 2.71, "PBEsol": 2.26, "LDA": 2.22, "HSE06": 3.92, "dielectric-dependent hybrid": 3.89}, {"member": "n = 2 in 8 formula units, Ti₄In₄O₁₄", "note": "As the cell repeats, its added In atoms form an endless network of sites under 4.7 Å apart. Its own record lists a doubt.", "r²SCAN+rVV10": 3.17, "PBEsol": 2.69, "LDA": 2.65, "HSE06": 4.48, "dielectric-dependent hybrid": 4.77}], "agreement": {"margin": 0.02, "all methods": {"on_each_member's_sign": {"agree": 6, "disagree": 0}, "on_each_pair's_order": {"agree": 13, "disagree": 1, "too_close_to_tell": 1}}, "PBEsol against r²SCAN+rVV10": {"on_each_member's_sign": {"agree": 6, "disagree": 0}, "on_each_pair's_order": {"agree": 14, "disagree": 0, "too_close_to_tell": 1}, "mean_difference": -0.395, "mean_absolute_difference_as_percent_of_the_mean_size": 15.5, "mean_absolute_difference_in_changes_between_members_as_percent_of_their_mean_size": 17.1}, "LDA against r²SCAN+rVV10": {"on_each_member's_sign": {"agree": 6, "disagree": 0}, "on_each_pair's_order": {"agree": 14, "disagree": 0, "too_close_to_tell": 1}, "mean_difference": -0.435, "mean_absolute_difference_as_percent_of_the_mean_size": 17.0, "mean_absolute_difference_in_changes_between_members_as_percent_of_their_mean_size": 17.4}, "HSE06 against r²SCAN+rVV10": {"on_each_member's_sign": {"agree": 6, "disagree": 0}, "on_each_pair's_order": {"agree": 14, "disagree": 0, "too_close_to_tell": 1}, "mean_difference": 1.23, "mean_absolute_difference_as_percent_of_the_mean_size": 48.2, "mean_absolute_difference_in_changes_between_members_as_percent_of_their_mean_size": 11.6}, "dielectric-dependent hybrid against r²SCAN+rVV10": {"on_each_member's_sign": {"agree": 6, "disagree": 0}, "on_each_pair's_order": {"agree": 13, "disagree": 1, "too_close_to_tell": 1}, "mean_difference": 1.1, "mean_absolute_difference_as_percent_of_the_mean_size": 43.1, "mean_absolute_difference_in_changes_between_members_as_percent_of_their_mean_size": 81.2}}}]}